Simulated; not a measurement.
{"formula": "FrAsTeO6", "space_group": "P312", "property": "spin–orbit splittings at the band edges", "method": {"name": "r²SCAN with spin–orbit coupling", "program": "dft", "known_error": "In our tests on 11 semiconductors with no atom heavier than tellurium, r²SCAN's split-off energies were typically 5% under the measured ones (in Carrier and Wei, arXiv:cond-mat/0403409), while its gaps are usually too narrow, and its spin splittings have had only one test against measurement (Sakano et al., arXiv:1205.3005)."}, "notes": ["The bands, and so the gap, were made self-consistent with spin–orbit coupling, with no atom moved.", "Coordinates of k are in the reciprocal axes of the conventional cell.", "The remaining notes are on the crystal's structure and ground state.", "Nearly all the compounds of Fr from which the hull is built are copies of like elements' compounds, so a missing competing phase is likelier than usual.", "The gap in r²SCAN is typically 20 to 30% too narrow, by our tests."], "values": {"r²SCAN_gap_without_the_coupling_eV": 3.57, "r²SCAN_gap_with_the_coupling_eV": 3.5, "valence_top_at": "near k = (0.33, 0.33, 0.32)", "conduction_bottom_at": "Γ", "valence_spin_splitting_meV": 1, "conduction_spin_splitting_meV": 0, "conduction_spin_splitting_coefficient_α_eV_Å": "under 0.05"}, "structure": {"cell": {"a": 5.03, "c": 7.059}, "sites": [["Fr", "1a", 0, 0, 0], ["As", "1d", "1/3", "2/3", 0.5], ["Te", "1f", "2/3", "1/3", 0.5], ["O", "6l", 0.0131, 0.3903, 0.6512]], "relaxed_in": "r²SCAN", "starting_structure": "a guess, made by putting other elements into another crystal's structure, with its cell estimated from like compounds, by learned potentials and a fit to DFT's volumes"}, "ground_state": {"method": "r²SCAN", "program": "dft", "energy_above_hull_meV_per_atom": 0, "magnetic_order": "none"}, "notes_on_the_results": {"notes": ["Without the coupling, neither edge is a threefold level that lies clear of the other bands, so no split-off energy is given.", "Spins at the valence edge: the band's two branches lie within 1 meV of each other. The edge is a valley away from the k-points at which time reversal makes them meet, so it has no linear coefficient.", "Spins at the conduction edge: the band's two branches lie within 1 meV of each other. Near Γ they have no splitting that is linear in k, or one with a coefficient under 0.05 eV Å."]}, "run_times": {"this_property": ["r²SCAN+SOC single point with band energies (9 atoms, 81 k-points, with a search for the band edges over many further k-points): 41 s on 16 vCPUs (AMD EPYC)."]}}